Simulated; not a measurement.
{"material": "amorphous SiO₂/largely crystalline HfO₂ with an oxide layer of 50% Ga and 50% Li", "family": "dipole layers between amorphous silica and largely crystalline hafnia", "design": {"dopant": "Li", "codopant": "Ga", "share": 50}, "added_cations_1e14_per_cm2": {"Ga": 3.63, "Li": 3.63}, "method": "Learned potentials made this structure. NEP89 quenched the two films, and PET-MAD relaxed them, and then, with every mass set to 25 u, melted the middle of the stack at 5000 K, held it at 3200 K for 4.5 ps, cooled it to 1400 K in 9 ps and then to 100 K, and relaxed it. r²SCAN at 500 eV (PAW, Γ point, dipole correction) then relaxed it for up to 12 steps, towards 0.12 eV/Å. Atoms tagged 0 stayed where the potentials put them, and those tagged 2 moved as one body. The undoped stacks' and crystalline oxides' values were calculated beforehand in the DFT code, with the same PAW files. A threshold shift is the vacuum step of a blank, which is the same stack with a layer of HfO₂, less this stack's.", "check_against_measurements": "This method missed its check: for six elements, differences between mean shifts were 0.32 V off, where 0.25 was allowed and predicting no change gives 0.44. That supports a large change's direction, and not its size. The other quantities are unchecked. No measured shift was compared for Ga. No measured shift was compared for Li.", "limits": "There is no silicon channel, gate metal or fixed charge, and the layer was put at the interface by hand. The potentials have no explicit long-range electrostatics. PET-MAD's energies favour large dipoles more than r²SCAN's do, so it probably exaggerates differences between layers. The slab's free faces can set its gap. The melt's height is fixed by an assumed volume for each oxide, which the added thickness mostly repeats.", "note": "This is one small glass. Its step scatters from glass to glass by 0.6 to 1.2 V, depending on the layer, so only the mean of many is a prediction. A state's shares are as the DFT code divides it among the atoms, and another division would give other shares.", "zero_of_the_shifts": "The blank only adds HfO₂ to HfO₂, which should shift nothing, yet its vacuum step lies 0.26 ± 0.05 V from that of the stack with no layer, for an unknown cause. So the zero of these shifts is unsure by about that much, and those from the blank were mostly more negative than the measured ones.", "threshold_shift_of_all_cells_V": {"mean": -0.603, "standard_error": 0.082, "cells": 127, "mean_from_the_stack_with_no_layer": -0.336}, "r2SCAN": {"vacuum_step_hafnia_less_silica_eV": -1.704, "slab_gap_eV": 2.632, "highest_filled_state_shares": {"Si": 0.04, "O": 0.93, "Hf": 0.0, "Li": 0.03, "Ga": 0.0}, "lowest_empty_state_shares": {"Si": 0.0, "O": 0.44, "Hf": 0.47, "Li": 0.0, "Ga": 0.08}, "threshold_shift_V": 0.178, "largest_force_left_eV_per_angstrom": 0.166, "dopants": {"Ga": {"effective_coordination_number": 3.83, "oxygen_bond_angstrom": 1.857, "share_of_its_oxygens_on_Si": 0.38, "share_of_its_oxygens_on_Hf": 0.54}, "Li": {"effective_coordination_number": 3.66, "oxygen_bond_angstrom": 2.02, "share_of_its_oxygens_on_Si": 0.43, "share_of_its_oxygens_on_Hf": 0.79}}, "Si_O_Si_bridges": 42, "oxygens_on_one_Si": 12, "O_O_bonds": 0}, "structure_from_the_learned_potentials": {"cell_angstrom": [10.5, 10.5, 28.0], "elements": "Si Si O O Si O Si O Si Si O O O O O O Si O O Si O O Si O O O O O Si O O O O Si O O Si Si O O Si O Si Si O O Si Si O O O O O O Si O O O O O O O Si O O Si O Si Si O O Si O O O Hf Hf O Hf Hf O Hf Hf O O O O O O Hf O O O O O O O O O Hf Hf O O O Hf Hf O O O Hf O O O O Hf O Hf O O Hf Hf O Hf Hf Hf Hf O O O O O Hf O Hf O O O O O Hf O O O Hf Li O Li Ga O Ga Li Ga O O O Ga O O Li O", "tags": "1010111100011110001000011011000000011001111000111010100111000110000100011122122211121221221112212221211211121222212111221211212111222211212111221111111111111111", "positions_angstrom": [[0.14, 3.63, 12.066], [3.743, 7.962, 6.257], [7.775, 2.1, 15.402], [6.683, 7.696, 8.152], [7.218, 5.188, 13.814], [1.091, 7.658, 9.708], [6.334, 10.022, 12.161], [2.709, 5.629, 9.315], [7.82, 4.75, 7.31], [2.595, 2.684, 7.586], [5.491, 1.182, 6.423], [3.721, 8.569, 10.273], [3.635, 4.456, 13.283], [7.172, 8.617, 12.387], [7.221, 0.771, 12.597], [7.615, 5.301, 8.828], [2.109, 6.927, 8.566], [10.08, 1.79, 8.422], [6.354, 6.826, 10.581], [6.416, 6.373, 9.036], [4.412, 10.348, 8.385], [3.906, 3.559, 7.905], [4.159, 0.345, 6.849], [4.895, 10.154, 12.916], [9.768, 9.631, 10.248], [9.396, 4.462, 7.146], [5.967, 9.961, 10.555], [3.552, 0.55, 10.869], [6.806, 7.455, 6.54], [1.114, 6.364, 7.434], [6.284, 1.548, 8.92], [2.072, 2.208, 9.022], [2.573, 7.153, 5.404], [4.028, 4.717, 9.026], [5.128, 5.672, 8.373], [0.321, 3.558, 10.445], [9.972, 8.13, 9.691], [6.64, 1.864, 7.354], [7.368, 5.939, 6.284], [0.387, 5.2, 12.539], [1.572, 1.822, 14.141], [9.239, 2.947, 12.449], [0.052, 10.24, 11.533], [9.496, 8.738, 6.612], [3.752, 9.564, 5.957], [1.523, 3.654, 6.913], [3.892, 0.876, 12.428], [0.596, 2.157, 9.653], [4.494, 4.268, 10.604], [0.493, 5.216, 5.217], [7.818, 6.231, 12.698], [6.892, 3.44, 7.077], [6.185, 4.284, 12.926], [9.544, 8.254, 8.173], [1.056, 6.641, 5.842], [8.96, 7.285, 10.629], [1.165, 9.247, 12.102], [0.568, 1.124, 10.904], [3.296, 7.754, 7.821], [2.926, 1.389, 6.696], [8.011, 1.134, 6.957], [9.574, 10.314, 12.824], [4.724, 3.893, 12.222], [10.473, 7.84, 5.66], [5.292, 7.533, 5.924], [9.605, 1.288, 6.928], [10.063, 10.273, 6.547], [4.408, 10.01, 9.947], [0.107, 3.94, 6.209], [7.954, 8.522, 6.07], [10.096, 2.412, 5.82], [7.586, 7.272, 11.524], [0.685, 2.337, 19.187], [5.954, 9.238, 19.132], [1.962, 4.033, 20.966], [8.682, 0.532, 22.348], [7.241, 9.176, 17.182], [4.68, 7.537, 20.773], [3.435, 0.534, 22.358], [6.096, 2.283, 21.248], [2.604, 0.809, 13.389], [10.265, 9.316, 14.566], [1.821, 9.078, 17.288], [9.933, 4.036, 20.762], [2.804, 7.164, 17.761], [9.932, 0.535, 20.766], [4.731, 2.287, 22.724], [0.35, 7.581, 17.028], [4.681, 0.538, 20.77], [0.849, 5.784, 21.248], [8.728, 9.545, 18.478], [1.24, 5.588, 15.029], [8.055, 4.421, 17.89], [9.93, 7.535, 20.763], [1.961, 7.536, 20.968], [4.662, 2.283, 12.424], [9.979, 2.286, 22.722], [7.539, 9.285, 22.772], [7.538, 5.78, 22.777], [8.642, 1.593, 13.747], [6.096, 9.284, 21.25], [8.115, 7.195, 17.629], [3.488, 1.914, 18.252], [2.288, 2.284, 22.783], [9.744, 7.617, 18.67], [10.055, 0.585, 18.707], [2.89, 4.362, 17.337], [2.29, 9.284, 22.782], [0.685, 9.185, 19.116], [3.434, 7.534, 22.36], [7.211, 0.534, 20.956], [4.681, 4.041, 20.772], [1.961, 0.534, 20.97], [3.603, 9.571, 18.09], [0.848, 2.284, 21.251], [6.031, 2.259, 19.105], [1.428, 5.684, 17.137], [5.734, 7.768, 16.94], [9.98, 9.28, 22.722], [8.685, 7.53, 22.349], [6.685, 5.741, 17.135], [7.538, 2.281, 22.771], [4.88, 0.608, 18.665], [4.581, 7.697, 18.594], [0.847, 9.283, 21.251], [7.11, 2.542, 17.242], [7.211, 4.034, 20.958], [1.545, 9.227, 15.353], [8.465, 9.448, 15.555], [0.984, 0.541, 17.304], [7.208, 7.532, 20.964], [3.434, 4.034, 22.359], [9.98, 5.781, 22.719], [8.684, 4.031, 22.347], [0.3, 3.963, 17.209], [2.325, 2.438, 15.421], [4.731, 5.785, 22.734], [6.288, 0.508, 17.156], [2.288, 5.784, 22.779], [1.844, 2.538, 17.39], [8.628, 4.608, 14.431], [0.318, 5.826, 19.018], [4.733, 9.286, 22.728], [6.094, 5.782, 21.255], [7.767, 7.791, 14.331], [0.115, 1.18, 14.554], [4.02, 3.804, 15.774], [2.49, 8.189, 11.506], [5.646, 5.956, 18.908], [2.185, 5.518, 13.367], [7.377, 0.44, 9.652], [9.674, 3.839, 18.718], [1.296, 2.943, 12.983], [9.725, 7.509, 14.107], [5.742, 3.948, 16.748], [10.042, 5.737, 14.184], [6.632, 6.076, 15.037], [2.843, 7.026, 12.735], [4.508, 3.787, 18.718], [8.803, 2.06, 18.314]]}, "structure_after_r2SCAN": {"cell_angstrom": [10.5, 10.5, 28.0], "elements": "Si Si O O Si O Si O Si Si O O O O O O Si O O Si O O Si O O O O O Si O O O O Si O O Si Si O O Si O Si Si O O Si Si O O O O O O Si O O O O O O O Si O O Si O Si Si O O Si O O O Hf Hf O Hf Hf O Hf Hf O O O O O O Hf O O O O O O O O O Hf Hf O O O Hf Hf O O O Hf O O O O Hf O Hf O O Hf Hf O Hf Hf Hf Hf O O O O O Hf O Hf O O O O O Hf O O O Hf Li O Li Ga O Ga Li Ga O O O Ga O O Li O", "tags": "1010111100011110001000011011000000011001111000111010100111000110000100011122122211121221221112212221211211121222212111221211212111222211212111221111111111111111", "positions_angstrom": [[0.005, 3.782, 11.888], [3.743, 7.962, 6.257], [7.781, 2.318, 15.13], [6.683, 7.696, 8.152], [7.246, 5.354, 13.691], [1.133, 7.66, 9.71], [6.363, 10.015, 12.087], [2.701, 5.613, 9.296], [7.82, 4.75, 7.31], [2.595, 2.684, 7.586], [5.491, 1.182, 6.423], [3.743, 8.59, 10.262], [3.7, 4.456, 13.298], [7.163, 8.611, 12.389], [7.275, 0.815, 12.348], [7.615, 5.301, 8.828], [2.109, 6.927, 8.566], [10.08, 1.79, 8.422], [6.362, 6.856, 10.57], [6.416, 6.373, 9.036], [4.412, 10.348, 8.385], [3.906, 3.559, 7.905], [4.159, 0.345, 6.849], [4.969, 10.253, 12.914], [10.083, 9.733, 10.124], [9.396, 4.462, 7.146], [5.986, 9.944, 10.516], [3.631, 0.599, 10.821], [6.806, 7.455, 6.54], [1.114, 6.364, 7.434], [6.284, 1.548, 8.92], [2.072, 2.208, 9.022], [2.573, 7.153, 5.404], [4.028, 4.717, 9.026], [5.128, 5.672, 8.373], [0.21, 3.638, 10.285], [10.043, 8.214, 9.654], [6.64, 1.864, 7.354], [7.368, 5.939, 6.284], [0.211, 5.355, 12.306], [1.603, 2.077, 13.905], [9.178, 3.028, 12.369], [0.191, 10.316, 11.488], [9.496, 8.738, 6.612], [3.752, 9.564, 5.957], [1.523, 3.654, 6.913], [3.996, 0.969, 12.35], [0.585, 2.197, 9.622], [4.512, 4.306, 10.594], [0.493, 5.216, 5.217], [7.984, 6.181, 12.49], [6.892, 3.44, 7.077], [6.22, 4.4, 12.868], [9.544, 8.254, 8.173], [1.056, 6.641, 5.842], [8.984, 7.473, 10.599], [1.296, 9.338, 12.135], [0.617, 1.277, 10.97], [3.296, 7.754, 7.821], [2.926, 1.389, 6.696], [8.011, 1.134, 6.957], [9.616, 10.311, 12.693], [4.781, 3.96, 12.195], [10.473, 7.84, 5.66], [5.292, 7.533, 5.924], [9.605, 1.288, 6.928], [10.063, 10.273, 6.547], [4.448, 10.003, 9.925], [0.107, 3.94, 6.209], [7.954, 8.522, 6.07], [10.096, 2.412, 5.82], [7.623, 7.328, 11.454], [0.691, 2.732, 18.809], [5.989, 9.664, 18.736], [1.969, 4.475, 20.562], [8.689, 0.974, 21.944], [7.216, 9.615, 16.81], [4.688, 7.98, 20.368], [3.442, 0.976, 21.953], [6.103, 2.726, 20.843], [2.668, 1.074, 13.229], [10.385, 9.389, 14.427], [1.897, 9.532, 16.929], [9.94, 4.479, 20.357], [2.804, 7.616, 17.389], [9.939, 0.977, 20.361], [4.738, 2.73, 22.32], [0.301, 8.142, 16.537], [4.688, 0.98, 20.365], [0.856, 6.226, 20.843], [8.732, 9.984, 18.07], [1.206, 5.811, 14.738], [8.041, 4.841, 17.587], [9.937, 7.978, 20.358], [1.968, 7.978, 20.563], [4.835, 2.34, 12.313], [9.986, 2.729, 22.318], [7.546, 9.727, 22.367], [7.546, 6.222, 22.372], [8.677, 1.57, 13.622], [6.103, 9.726, 20.845], [8.132, 7.626, 17.225], [3.502, 2.375, 17.955], [2.296, 2.727, 22.379], [9.757, 8.081, 18.257], [10.077, 0.992, 18.307], [2.912, 4.807, 16.969], [2.297, 9.727, 22.378], [0.695, 9.622, 18.728], [3.441, 7.977, 21.955], [7.218, 0.976, 20.552], [4.688, 4.484, 20.368], [1.968, 0.977, 20.565], [3.641, 10.004, 17.76], [0.855, 2.726, 20.847], [6.056, 2.689, 18.716], [1.469, 6.114, 16.779], [5.738, 8.188, 16.56], [9.987, 9.723, 22.318], [8.692, 7.973, 21.944], [6.705, 6.153, 16.787], [7.545, 2.724, 22.366], [4.886, 1.047, 18.284], [4.598, 8.127, 18.206], [0.854, 9.726, 20.846], [7.111, 2.95, 16.892], [7.218, 4.477, 20.553], [1.755, 9.576, 15.004], [8.475, 9.891, 15.184], [1.021, 0.962, 16.93], [7.215, 7.974, 20.56], [3.441, 4.476, 21.954], [9.987, 6.224, 22.315], [8.691, 4.474, 21.942], [0.311, 4.41, 16.924], [2.322, 2.78, 15.15], [4.738, 6.227, 22.329], [6.254, 0.925, 16.773], [2.295, 6.227, 22.374], [1.874, 2.986, 17.079], [8.587, 4.823, 14.472], [0.399, 6.377, 18.612], [4.74, 9.729, 22.324], [6.101, 6.224, 20.851], [7.785, 8.046, 14.176], [0.175, 1.398, 14.274], [4.077, 4.189, 15.306], [2.46, 8.164, 11.41], [5.636, 6.373, 18.529], [2.115, 5.372, 13.135], [6.991, 1.532, 10.482], [9.641, 4.212, 18.354], [1.307, 3.264, 12.784], [9.678, 7.673, 13.948], [5.776, 4.354, 16.346], [9.973, 5.9, 13.954], [6.626, 6.456, 14.711], [2.836, 6.773, 12.347], [4.531, 4.238, 18.336], [8.814, 2.47, 17.944]]}, "run_times": ["melt and quench of 2 cells with the learned potential PET-MAD, 64 runs (160 atoms): 3,092 to 6,317 s each on 4 vCPUs (AMD EPYC, Intel Xeon).", "r²SCAN relaxation, 128 runs (160 atoms): 94 to 675 s each on 16 vCPUs (AMD EPYC, Intel Xeon).", "HSE06 single point, 4 runs (160 atoms): 408 to 799 s each on 16 vCPUs (AMD EPYC, Intel Xeon)."]}